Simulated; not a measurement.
{"formula": "ZrWMn", "space_group": "Imma", "property": "relaxed structure and formation energy", "method": {"name": "r²SCAN", "program": "dft", "known_error": "On magnetic metals in our tests, it missed measured formation enthalpies by 0.08 eV per atom and volumes by 2% on average. Its competing phases and elements may have used any of our builds. Put on one zero, their energies agreed within 0.13 meV per atom in nine of ten, but about one magnetic run in fifty ended in another state."}, "notes": ["A learned potential took the relaxation's first steps, and DFT finished it. No distortion of lower symmetry was looked for, except any that an order of spins or orbitals brings, so the crystal may be unstable against one.", "The values with spin–orbit coupling rest on a further run, with no atom moved and the spins started along c. All the others leave it out.", "The hull is built from a list of measured and predicted phases of these elements, in the same method. Most of those were relaxed by a learned potential and then loosely by DFT, which in a few left the potential's cell as it was.", "In our tests the cohesive energies of 22 transition metals missed by 0.4 eV per atom on average, and a compound carries its elements' errors in proportion.", "The states at the Fermi level are averaged over about 0.1 eV.", "The formation energy is relative to ω-Zr (lower in r²SCAN than its usual form), bcc W and antiferromagnetic δ-Mn (lower in r²SCAN than its usual form).", "Our list of phases has no other structure of this formula, so none was compared.", "r²SCAN can give a metal moments that are too large, or that the real one lacks, and can choose the wrong order."], "structure": {"cell": {"a": 5.188, "b": 5.291, "c": 7.388}, "sites": [["Zr", "4e", 0, 0.25, 0.6258], ["W", "4c", 0.25, 0.25, 0.25], ["Mn", "4a", 0, 0, 0]], "relaxed_in": "r²SCAN", "before_relaxation": {"source": "a calculated one, made by putting other elements into a structure from the Materials Project or the Crystallography Open Database and relaxing it with the learned potential PET-OMat", "space_group": "Imma", "cell": {"a": 5.256, "b": 5.279, "c": 7.186}, "sites": [["Zr", "4e", 0, 0.25, 0.6296], ["W", "4c", 0.25, 0.25, 0.25], ["Mn", "4a", 0, 0, 0]]}}, "values": {"formation_energy_eV_per_atom": -0.081, "energy_above_hull_meV_per_atom": 72, "cohesive_energy_eV_per_atom": 5.71, "band_gap_eV": 0.0, "states_at_fermi_level_per_eV_per_atom": 0.52, "unenhanced_sommerfeld_coefficient_mJ_per_K2_per_mol_of_atoms": 1.22, "density_g_per_cm3": 10.81, "volume_Å3_per_atom": 16.9, "magnetic_order": "antiferromagnetic", "kind_of_order_is_decided_in_this_method": true, "net_moment_μB_per_formula_unit": 0.0, "formation_energy_with_spin_orbit_eV_per_atom": -0.075, "band_gap_with_spin_orbit_eV": 0.0, "states_at_fermi_level_with_spin_orbit_per_eV_per_atom": 0.54, "dimensions_of_bonding": 3, "is_polar": false, "nearest_neighbours_Å": {"W–W": 2.59, "W–Mn": 2.62, "Zr–Mn": 3.06}, "neighbours": {"Zr": "6 Mn at 3.06 Å, 6 W (2 at 3.06 and 4 at 3.09 Å) and 4 Zr (2 at 3.18 and 2 at 3.23 Å)", "W": "2 W at 2.59 Å, 4 Mn at 2.62 Å and 6 Zr (2 at 3.06 and 4 at 3.09 Å) [icosahedron]", "Mn": "4 W at 2.62 Å, 2 Mn at 2.65 Å and 6 Zr at 3.06 Å [icosahedron]"}, "lowest_mixture_of_other_formulas": [{"formula": "ZrMn2", "space_group": "P6_3/mmc", "share_of_atoms": 0.5, "formation_energy_eV_per_atom": -0.171, "structure_is_from": "the Materials Project"}, {"formula": "ZrW2", "space_group": "Fd-3m", "share_of_atoms": 0.5, "formation_energy_eV_per_atom": -0.135, "structure_is_from": "the Materials Project"}], "energy_above_that_mixture_meV_per_atom": 72}, "run_times": {"relaxation_and_ground_state": ["The learned potential PET-OMat, first guess at the structure, which DFT may not use (6 atoms): 9 s on 4 vCPUs (AMD EPYC).", "r²SCAN single point, 3 runs (6 atoms, spin-polarised): from 18 s (108 k-points) to 35 s (432 k-points, light settings) on 4 vCPUs (AMD EPYC), summing to 87 s.", "r²SCAN relaxation, 3 runs (spin-polarised): from 13 s (6 atoms, 7×7×7 k-mesh, 7 steps) to 26 s (12 atoms, 200 k-points, 6 steps) on 16 vCPUs (AMD EPYC), summing to 59 s.", "r²SCAN single point, 5 runs (6 atoms, light settings): from 9 s (432 k-points) to 20 s (384 k-points, spin-polarised) on 4 vCPUs (AMD EPYC), summing to 75 s.", "r²SCAN single point, 12 runs (spin-polarised): from 8 s (12 atoms, 192 k-points, light settings) to 29 s (24 atoms, 128 k-points, light settings) on 16 vCPUs (AMD EPYC), summing to 3.2 min.", "r²SCAN single point with band energies (12 atoms, 420 k-points, bands at 205 k-points, spin-polarised): 33 s on 16 vCPUs (AMD EPYC).", "r²SCAN single point with density of states (12 atoms, 96 k-points, 768-point k-mesh for the density of states, spin-polarised): 20 s on 16 vCPUs (AMD EPYC).", "r²SCAN+SOC single point with density of states (12 atoms, 96 k-points, 768-point k-mesh for the density of states): 62 s on 16 vCPUs (AMD EPYC).", "Together these used 1.8 vCPU-hours."]}}